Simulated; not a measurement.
{"series": "Ions by the loss of X from CX2, in the gas", "what_changes": "the ligand X", "about": "These values are gathered from the members' own records, and the series may have further members that aren't given here. A pair of members is compared in the methods that have both. The methods disagree on it if two put it in opposite orders, each by more than any stated margin, and it's otherwise too close to tell if one is within that margin. Signs are counted likewise. A percentage is null where the mean size is within the margin. Agreement between methods doesn't show that they're right.", "quantities": [{"quantity": "the threshold at 0 K of dissociative attachment, with the electron on what is lost, in eV", "methods_and_checks": ["A threshold is the least energy that an electron has to bring for the parts at rest, with no barrier or resonance calculated, and a negative one means that the step gives out energy. Single points in PySCF, in a triple-zeta basis with diffuse functions (quadruple zeta for CCSD(T)), on ωB97X-D3(BJ) structures, with a shared spin–orbit shift and, unless the value is vertical, zero-point energy. A member may never have been made. Each ion has the lowest form that any start reached. Other isomers weren't searched for, and may lie lower. Thresholds of attachment aren't checked against measurements."], "members": [{"member": "e⁻ + CH2 → CH + H⁻ (X = H)", "ωB97M-V": 3.53, "PBE0-D3(BJ)": 3.92, "r²SCAN-D4": 4.01, "B2GP-PLYP-D3(BJ)": 3.81, "CCSD(T)": 3.56}, {"member": "e⁻ + CMe2 → CMe + CH3⁻ (X = Me)", "note": "The methods disagree on the spin of CMe2: the triplet is lower in PBE0-D3(BJ) and r²SCAN-D4, by up to 0.30 eV. The relaxed CMe2 is taken as the singlet in every method.", "ωB97M-V": 3.52, "PBE0-D3(BJ)": 3.57, "r²SCAN-D4": 3.42, "B2GP-PLYP-D3(BJ)": 3.48, "CCSD(T)": 3.43}, {"member": "e⁻ + CF2 → CF + F⁻ (X = F)", "ωB97M-V": 2.04, "PBE0-D3(BJ)": 2.02, "r²SCAN-D4": 1.99, "B2GP-PLYP-D3(BJ)": 1.84, "CCSD(T)": 1.94}, {"member": "e⁻ + CCl2 → CCl + Cl⁻ (X = Cl)", "ωB97M-V": -0.23, "PBE0-D3(BJ)": -0.16, "r²SCAN-D4": -0.22, "B2GP-PLYP-D3(BJ)": -0.3, "CCSD(T)": -0.26}, {"member": "e⁻ + CBr2 → CBr + Br⁻ (X = Br)", "ωB97M-V": -0.6, "PBE0-D3(BJ)": -0.51, "r²SCAN-D4": -0.55, "B2GP-PLYP-D3(BJ)": -0.61, "CCSD(T)": -0.62}, {"member": "e⁻ + CI2 → CI + I⁻ (X = I)", "ωB97M-V": -0.93, "PBE0-D3(BJ)": -0.81, "r²SCAN-D4": -0.86, "B2GP-PLYP-D3(BJ)": -0.83, "CCSD(T)": -0.9}, {"member": "e⁻ + C(OH)2 → C(OH) + OH⁻ (X = OH, hydroxo)", "ωB97M-V": 3.0, "PBE0-D3(BJ)": 3.03, "r²SCAN-D4": 2.9, "B2GP-PLYP-D3(BJ)": 2.84, "CCSD(T)": 2.86}], "agreement": {"margin": 0.05, "all methods": {"on_each_member's_sign": {"agree": 7, "disagree": 0}, "on_each_pair's_order": {"agree": 20, "disagree": 0, "too_close_to_tell": 1}}, "PBE0-D3(BJ) against ωB97M-V": {"on_each_member's_sign": {"agree": 7, "disagree": 0}, "on_each_pair's_order": {"agree": 20, "disagree": 0, "too_close_to_tell": 1}, "mean_difference": 0.104, "mean_absolute_difference_as_percent_of_the_mean_size": 5.6, "mean_absolute_difference_in_changes_between_members_as_percent_of_their_mean_size": 5.8}, "r²SCAN-D4 against ωB97M-V": {"on_each_member's_sign": {"agree": 7, "disagree": 0}, "on_each_pair's_order": {"agree": 20, "disagree": 0, "too_close_to_tell": 1}, "mean_difference": 0.0514, "mean_absolute_difference_as_percent_of_the_mean_size": 6.2, "mean_absolute_difference_in_changes_between_members_as_percent_of_their_mean_size": 8.8}, "B2GP-PLYP-D3(BJ) against ωB97M-V": {"on_each_member's_sign": {"agree": 7, "disagree": 0}, "on_each_pair's_order": {"agree": 20, "disagree": 0, "too_close_to_tell": 1}, "mean_difference": -0.0143, "mean_absolute_difference_as_percent_of_the_mean_size": 6.2, "mean_absolute_difference_in_changes_between_members_as_percent_of_their_mean_size": 8.1}, "CCSD(T) against ωB97M-V": {"on_each_member's_sign": {"agree": 7, "disagree": 0}, "on_each_pair's_order": {"agree": 20, "disagree": 0, "too_close_to_tell": 1}, "mean_difference": -0.0457, "mean_absolute_difference_as_percent_of_the_mean_size": 3.2, "mean_absolute_difference_in_changes_between_members_as_percent_of_their_mean_size": 3.4}}}, {"quantity": "the threshold at 0 K of dissociative ionisation, in eV", "methods_and_checks": ["A threshold is the least energy that an electron has to bring for the parts at rest, with no barrier or resonance calculated, and a negative one means that the step gives out energy. Single points in PySCF, in a triple-zeta basis with diffuse functions (quadruple zeta for CCSD(T)), on ωB97X-D3(BJ) structures, with a shared spin–orbit shift and, unless the value is vertical, zero-point energy. A member may never have been made. Each ion has the lowest form that any start reached. Other isomers weren't searched for, and may lie lower. The check that follows covers only the members that are marked as within it. On 16 measured thresholds of dissociative ionisation (of halomethanes, three hydrides and three carbonyls), ωB97M-V is off by a mean of 0.25 eV (2.1%), which passes the limit of 3% that was set beforehand, as do its trends."], "members": [{"member": "e⁻ + CH2 → CH⁺ + H + 2 e⁻ (X = H)", "ωB97M-V": 14.96, "PBE0-D3(BJ)": 15.49, "r²SCAN-D4": 15.64, "B2GP-PLYP-D3(BJ)": 15.1, "CCSD(T)": 14.87}, {"member": "e⁻ + CMe2 → CMe⁺ + CH3 + 2 e⁻ (X = Me)", "note": "The methods disagree on the spin of CMe2: the triplet is lower in PBE0-D3(BJ) and r²SCAN-D4, by up to 0.30 eV. The relaxed CMe2 is taken as the singlet in every method.", "ωB97M-V": 11.91, "PBE0-D3(BJ)": 12.08, "r²SCAN-D4": 11.93, "B2GP-PLYP-D3(BJ)": 11.93, "CCSD(T)": 11.93}, {"member": "e⁻ + CF2 → CF⁺ + F + 2 e⁻ (X = F)", "note": "It's within the check.", "ωB97M-V": 14.47, "PBE0-D3(BJ)": 14.63, "r²SCAN-D4": 14.73, "B2GP-PLYP-D3(BJ)": 14.43, "CCSD(T)": 14.35}, {"member": "e⁻ + CCl2 → CCl⁺ + Cl + 2 e⁻ (X = Cl)", "note": "It's within the check.", "ωB97M-V": 12.14, "PBE0-D3(BJ)": 12.43, "r²SCAN-D4": 12.45, "B2GP-PLYP-D3(BJ)": 12.1, "CCSD(T)": 12.05}, {"member": "e⁻ + CBr2 → CBr⁺ + Br + 2 e⁻ (X = Br)", "note": "It's within the check.", "ωB97M-V": 11.32, "PBE0-D3(BJ)": 11.67, "r²SCAN-D4": 11.71, "B2GP-PLYP-D3(BJ)": 11.34, "CCSD(T)": 11.27}, {"member": "e⁻ + CI2 → CI⁺ + I + 2 e⁻ (X = I)", "note": "It's within the check.", "ωB97M-V": 10.54, "PBE0-D3(BJ)": 10.88, "r²SCAN-D4": 10.86, "B2GP-PLYP-D3(BJ)": 10.55, "CCSD(T)": 10.42}, {"member": "e⁻ + C(OH)2 → C(OH)⁺ + OH + 2 e⁻ (X = OH, hydroxo)", "ωB97M-V": 12.62, "PBE0-D3(BJ)": 12.79, "r²SCAN-D4": 12.76, "B2GP-PLYP-D3(BJ)": 12.59, "CCSD(T)": 12.58}], "agreement": {"margin": 0.05, "all methods": {"on_each_member's_sign": {"agree": 7, "disagree": 0}, "on_each_pair's_order": {"agree": 21, "disagree": 0}}, "PBE0-D3(BJ) against ωB97M-V": {"on_each_member's_sign": {"agree": 7, "disagree": 0}, "on_each_pair's_order": {"agree": 21, "disagree": 0}, "mean_difference": 0.287, "mean_absolute_difference_as_percent_of_the_mean_size": 2.3, "mean_absolute_difference_in_changes_between_members_as_percent_of_their_mean_size": 8.1}, "r²SCAN-D4 against ωB97M-V": {"on_each_member's_sign": {"agree": 7, "disagree": 0}, "on_each_pair's_order": {"agree": 21, "disagree": 0}, "mean_difference": 0.303, "mean_absolute_difference_as_percent_of_the_mean_size": 2.4, "mean_absolute_difference_in_changes_between_members_as_percent_of_their_mean_size": 12.5}, "B2GP-PLYP-D3(BJ) against ωB97M-V": {"on_each_member's_sign": {"agree": 7, "disagree": 0}, "on_each_pair's_order": {"agree": 21, "disagree": 0}, "mean_difference": 0.0114, "mean_absolute_difference_as_percent_of_the_mean_size": 0.3, "mean_absolute_difference_in_changes_between_members_as_percent_of_their_mean_size": 3.5}, "CCSD(T) against ωB97M-V": {"on_each_member's_sign": {"agree": 7, "disagree": 0}, "on_each_pair's_order": {"agree": 21, "disagree": 0}, "mean_difference": -0.07, "mean_absolute_difference_as_percent_of_the_mean_size": 0.6, "mean_absolute_difference_in_changes_between_members_as_percent_of_their_mean_size": 3.1}}}, {"quantity": "the threshold at 0 K of dissociative attachment, with the electron on what remains, in eV", "methods_and_checks": ["A threshold is the least energy that an electron has to bring for the parts at rest, with no barrier or resonance calculated, and a negative one means that the step gives out energy. Single points in PySCF, in a triple-zeta basis with diffuse functions (quadruple zeta for CCSD(T)), on ωB97X-D3(BJ) structures, with a shared spin–orbit shift and, unless the value is vertical, zero-point energy. A member may never have been made. Each ion has the lowest form that any start reached. Other isomers weren't searched for, and may lie lower. Thresholds of attachment aren't checked against measurements."], "members": [{"member": "e⁻ + CH2 → CH⁻ + H (X = H)", "ωB97M-V": 3.06, "PBE0-D3(BJ)": 3.11, "r²SCAN-D4": 3.16, "B2GP-PLYP-D3(BJ)": 3.13, "CCSD(T)": 3.09}, {"member": "e⁻ + CMe2 → CMe⁻ + CH3 (X = Me)", "note": "The methods disagree on the spin of CMe2: the triplet is lower in PBE0-D3(BJ) and r²SCAN-D4, by up to 0.30 eV. The relaxed CMe2 is taken as the singlet in every method.", "ωB97M-V": 3.12, "PBE0-D3(BJ)": 2.92, "r²SCAN-D4": 2.61, "B2GP-PLYP-D3(BJ)": 2.95, "CCSD(T)": 2.98}, {"member": "e⁻ + CF2 → CF⁻ + F (X = F)", "ωB97M-V": 4.92, "PBE0-D3(BJ)": 4.66, "r²SCAN-D4": 4.58, "B2GP-PLYP-D3(BJ)": 4.75, "CCSD(T)": 4.86}, {"member": "e⁻ + CCl2 → CCl⁻ + Cl (X = Cl)", "ωB97M-V": 2.19, "PBE0-D3(BJ)": 2.08, "r²SCAN-D4": 1.99, "B2GP-PLYP-D3(BJ)": 2.03, "CCSD(T)": 2.1}, {"member": "e⁻ + CBr2 → CBr⁻ + Br (X = Br)", "ωB97M-V": 1.18, "PBE0-D3(BJ)": 1.2, "r²SCAN-D4": 1.15, "B2GP-PLYP-D3(BJ)": 1.16, "CCSD(T)": 1.19}, {"member": "e⁻ + CI2 → CI⁻ + I (X = I)", "ωB97M-V": 0.24, "PBE0-D3(BJ)": 0.35, "r²SCAN-D4": 0.27, "B2GP-PLYP-D3(BJ)": 0.37, "CCSD(T)": 0.35}], "agreement": {"margin": 0.05, "all methods": {"on_each_member's_sign": {"agree": 6, "disagree": 0}, "on_each_pair's_order": {"agree": 14, "disagree": 1}}, "PBE0-D3(BJ) against ωB97M-V": {"on_each_member's_sign": {"agree": 6, "disagree": 0}, "on_each_pair's_order": {"agree": 14, "disagree": 1}, "mean_difference": -0.065, "mean_absolute_difference_as_percent_of_the_mean_size": 5.1, "mean_absolute_difference_in_changes_between_members_as_percent_of_their_mean_size": 9.1}, "r²SCAN-D4 against ωB97M-V": {"on_each_member's_sign": {"agree": 6, "disagree": 0}, "on_each_pair's_order": {"agree": 14, "disagree": 1}, "mean_difference": -0.158, "mean_absolute_difference_as_percent_of_the_mean_size": 8.2, "mean_absolute_difference_in_changes_between_members_as_percent_of_their_mean_size": 14.4}, "B2GP-PLYP-D3(BJ) against ωB97M-V": {"on_each_member's_sign": {"agree": 6, "disagree": 0}, "on_each_pair's_order": {"agree": 14, "disagree": 1}, "mean_difference": -0.0533, "mean_absolute_difference_as_percent_of_the_mean_size": 4.9, "mean_absolute_difference_in_changes_between_members_as_percent_of_their_mean_size": 7.8}, "CCSD(T) against ωB97M-V": {"on_each_member's_sign": {"agree": 6, "disagree": 0}, "on_each_pair's_order": {"agree": 14, "disagree": 1}, "mean_difference": -0.0233, "mean_absolute_difference_as_percent_of_the_mean_size": 3.0, "mean_absolute_difference_in_changes_between_members_as_percent_of_their_mean_size": 5.6}}}]}